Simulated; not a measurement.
{"series": "Al(N(CH3)2)3* + Ti(N(CH3)2)2Cl2* → Al(N(CH3)2)3Cl* + Ti(N(CH3)2)2Cl*, on the clean faces of conductors", "what_changes": "the face", "about": "These values are gathered from the members' own records, and the series may have further members that aren't given here. A pair of members is compared in the methods that have both. The methods disagree on it if two put it in opposite orders, each by more than any stated margin, and it's otherwise too close to tell if one is within that margin. Signs are counted likewise. A percentage is null where the mean size is within the margin. Agreement between methods doesn't show that they're right.", "quantities": [{"quantity": "the reaction's energy, in eV", "methods_and_checks": ["Plane-wave PAW DFT. rev-vdW-DF2 made the structures and vibrations, from starts that learned potentials proposed, and r²SCAN+rVV10, optB88-vdW and RPBE are single points on those structures. optB88-vdW is close kin to rev-vdW-DF2, so their agreement shows little, and RPBE has no dispersion, so it binds large fragments too weakly. A star marks what is adsorbed. Each fragment is alone in its cell on a clean face, where a film that grows is crowded and rough. Energies are electronic, with no zero-point energy unless they say so. Against 9 binding energies of H, O and small molecules on Ru, Rh and Ir, derived from measurements, the mean absolute error was 0.33 eV (29% of the mean size) in rev-vdW-DF2, 0.49 (43%) in r²SCAN+rVV10, 0.33 (29%) in optB88-vdW and 0.29 (25%) in RPBE. In rev-vdW-DF2, all of them were too strong. RPBE's error is mostly that of NH₃ and two alkanes, which it binds too weakly or not at all. In rev-vdW-DF2, 7 differences between them of over 0.2 eV (0.61 on average) were 25% off, and 100% had the right sign. So rev-vdW-DF2 missed our pass mark (0.2 eV and 25%, with differences under 50% off and 85% right in sign). Trends between faces are barely tested. No measured case had a halogen, a precursor or a large ligand, or was on Mo or a compound. In all 26 whole reactions that were checked against tabulated enthalpies (of metal halides, carbonyls and RuO₄), all four methods put the way from the gaseous precursor to the film too far uphill, by a mean 1.6 to 1.9 eV a molecule (47% to 57% of the mean size). Their spread doesn't show this error, and how it's shared among the steps is unknown."], "members": [{"member": "Al₃Ti(110)", "rev-vdW-DF2": 0.3, "r²SCAN+rVV10": 0.33, "optB88-vdW": 0.21, "RPBE": 0.21}, {"member": "γ-TiAl(110)", "rev-vdW-DF2": 0.14, "r²SCAN+rVV10": 0.14, "optB88-vdW": 0.06, "RPBE": 0.05}], "agreement": {"margin": 0.05, "all methods but RPBE": {"on_each_member's_sign": {"agree": 2, "disagree": 0}, "on_each_pair's_order": {"agree": 1, "disagree": 0}}, "all methods": {"on_each_member's_sign": {"agree": 1, "disagree": 0, "too_close_to_tell": 1}, "on_each_pair's_order": {"agree": 1, "disagree": 0}}, "r²SCAN+rVV10 against rev-vdW-DF2": {"on_each_member's_sign": {"agree": 2, "disagree": 0}, "on_each_pair's_order": {"agree": 1, "disagree": 0}, "mean_difference": 0.015, "mean_absolute_difference_as_percent_of_the_mean_size": 6.8, "mean_absolute_difference_in_changes_between_members_as_percent_of_their_mean_size": 18.8}, "optB88-vdW against rev-vdW-DF2": {"on_each_member's_sign": {"agree": 2, "disagree": 0}, "on_each_pair's_order": {"agree": 1, "disagree": 0}, "mean_difference": -0.085, "mean_absolute_difference_as_percent_of_the_mean_size": 38.6, "mean_absolute_difference_in_changes_between_members_as_percent_of_their_mean_size": 6.2}, "RPBE against rev-vdW-DF2": {"on_each_member's_sign": {"agree": 1, "disagree": 0, "too_close_to_tell": 1}, "on_each_pair's_order": {"agree": 1, "disagree": 0}, "mean_difference": -0.09, "mean_absolute_difference_as_percent_of_the_mean_size": 40.9, "mean_absolute_difference_in_changes_between_members_as_percent_of_their_mean_size": 0.0}}}, {"quantity": "the barrier, as the rise from the reactants to the highest of them, the top and the products, in eV", "methods_and_checks": ["Plane-wave PAW DFT. rev-vdW-DF2 made the structures and vibrations, from starts that learned potentials proposed, and r²SCAN+rVV10, optB88-vdW and RPBE are single points on those structures. optB88-vdW is close kin to rev-vdW-DF2, so their agreement shows little, and RPBE has no dispersion, so it binds large fragments too weakly. A star marks what is adsorbed. Each fragment is alone in its cell on a clean face, where a film that grows is crowded and rough. Energies are electronic, with no zero-point energy unless they say so. Against 15 barriers of small molecules on Ru, Rh, Ir and NiAl, derived from measurements (three are those of functionals that match molecular beams, one of them RPBE), the mean absolute error was 0.41 eV (46% of the mean size) in rev-vdW-DF2, 0.50 (55%) in r²SCAN+rVV10, 0.35 (39%) in optB88-vdW and 0.16 (18%) in RPBE. On average rev-vdW-DF2 put the 7 from the gas 0.56 eV (77%) too low, the 5 splittings on the surface 0.29 eV (31%) too low and the 3 recombinations 0.28 eV (22%) too high. In rev-vdW-DF2, 29 differences between them of over 0.2 eV (0.87 on average) were 58% off, and 86% had the right sign. So rev-vdW-DF2 missed our pass mark (0.2 eV and 25%, with differences under 50% off and 85% right in sign). RPBE met it. Trends between faces are barely tested. No measured case had a halogen, a precursor or a large ligand, or was on Mo or a silicide. In all 26 whole reactions that were checked against tabulated enthalpies (of metal halides, carbonyls and RuO₄), all four methods put the way from the gaseous precursor to the film too far uphill, by a mean 1.6 to 1.9 eV a molecule (47% to 57% of the mean size). Their spread doesn't show this error, and how it's shared among the steps is unknown."], "members": [{"member": "Al₃Ti(110)", "rev-vdW-DF2": 1.46, "r²SCAN+rVV10": 1.54, "optB88-vdW": 1.37, "RPBE": 1.51}, {"member": "γ-TiAl(110)", "rev-vdW-DF2": 1.57, "r²SCAN+rVV10": 1.71, "optB88-vdW": 1.48, "RPBE": 1.66}], "agreement": {"margin": 0.05, "all methods but RPBE": {"on_each_member's_sign": {"agree": 2, "disagree": 0}, "on_each_pair's_order": {"agree": 1, "disagree": 0}}, "all methods": {"on_each_member's_sign": {"agree": 2, "disagree": 0}, "on_each_pair's_order": {"agree": 1, "disagree": 0}}, "r²SCAN+rVV10 against rev-vdW-DF2": {"on_each_member's_sign": {"agree": 2, "disagree": 0}, "on_each_pair's_order": {"agree": 1, "disagree": 0}, "mean_difference": 0.11, "mean_absolute_difference_as_percent_of_the_mean_size": 7.3, "mean_absolute_difference_in_changes_between_members_as_percent_of_their_mean_size": 54.5}, "optB88-vdW against rev-vdW-DF2": {"on_each_member's_sign": {"agree": 2, "disagree": 0}, "on_each_pair's_order": {"agree": 1, "disagree": 0}, "mean_difference": -0.09, "mean_absolute_difference_as_percent_of_the_mean_size": 5.9, "mean_absolute_difference_in_changes_between_members_as_percent_of_their_mean_size": 0.0}, "RPBE against rev-vdW-DF2": {"on_each_member's_sign": {"agree": 2, "disagree": 0}, "on_each_pair's_order": {"agree": 1, "disagree": 0}, "mean_difference": 0.07, "mean_absolute_difference_as_percent_of_the_mean_size": 4.6, "mean_absolute_difference_in_changes_between_members_as_percent_of_their_mean_size": 36.4}}}]}